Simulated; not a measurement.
{"subject": "Segregation of Cu to the coincidence interface of Rh(111) with bcc Ta(110)", "series": ["Guests at the coincidence interface of Rh(111) with bcc Ta(110), in which the guest changes", "Cu at the interfaces of Rh (fcc), in which the other material or the faces that meet changes"], "method": "Plane-wave PAW r²SCAN, at a cutoff of 450 eV, with no spin–orbit coupling, zero-point energy or entropy. The periodic cell has 124 sites and one guest for every 0.75 nm² of the interface, 8.1 Å from its images. Its size is fixed, and its second interface, whose atoms are held, is 15.5 Å away across the Rh. The learned potential PET-MAD proposed forms at the interface from 27 starts. r²SCAN relaxed 7 of those forms, mostly the likeliest to be lowest. The perfect crystal, in a cell of 108 sites, was searched likewise. The starts had the guest both on sites and in holes, and an atom that it replaces goes to the perfect crystal. A guest beside a vacancy wasn't tried, and a large one may lie lower there. Nor was it tried on the sites of the Ta or inside that, where it may lie lower. Relaxations ran to 0.015 eV/Å, looser than the program's default, on 5 k-points with a Gaussian smearing of 0.25 eV. Each energy is a single point on 32 k-points, at a smearing of 0.15 eV, with a search for lower electronic states, extrapolated to no smearing. In those the program solves a few k-points and interpolates to the rest, which isn't its default, and the search's trials take a coarser mesh. The other cells' meshes are about as dense. The other methods are such single points on r²SCAN's lowest structures, scaled to their own volume of Rh: PBEsol (360 eV, lengths × 0.9943) and RPBE (360 eV, lengths × 1.0142). Neighbours are an element's atoms up to 1.25 times as far as its nearest. A segregation energy is a form's energy less that of the guest's lowest form in the perfect crystal, so a negative one means that the interface binds it. Whether the guest would dissolve or precipitate isn't tested.", "known_errors": "In our tests on 6 cases at interfaces, twice the area moved the lowest segregation energy by 0.04 eV on average (8% of the mean size, and at most 0.11 eV), and the change in the work of separation by 0.07 eV on average (8% of the mean size, and at most 0.18 eV). Harder searches on other potentials found a form over 0.05 eV lower, in the bulk or at the interface, in none of 20 random cases, and on the faces in 4 of 20. None of those tests had a compound wire or SiO2. ", "lab_check": "Too few measurements could be compared to pass or fail our segregation energies at interfaces. Against the only one, a loosely measured enthalpy at Al's interface with Al₂O₃, r²SCAN bound the guest too weakly, by 57% of the measured size.", "clean_interface": {"method": "r²SCAN", "surface_cells_of_wire_and_partner": [6, 5], "angle_between_their_shortest_lattice_vectors_deg": 19.5, "wire_strain_percent": 0, "partner_principal_strains_percent": [-0.4, -2.4], "wire_thickness_A": 15.5, "partner_thickness_A": 9.3, "wire_atoms_in_a_full_layer": 12, "wire_atoms_added_at_the_interface": 0, "wires_outer_layers": [{"atoms": 12, "spacing_from_the_partners_first_layer_A": 2.26}], "pairs_across_the_interface": {"Rh-Ta": {"shortest_A": 2.46, "within_3.74_A": {"pairs_per_nm2": 56.0, "mean_A": 2.99}}}, "work_of_separation_J_m2": 5.4, "work_of_parting_one_layer_within_the_wire_J_m2": 3.47, "found_by": "learned potentials' searches over translations and the number of the wire's atoms, with the lowest forms relaxed in r²SCAN. The orientation and termination were chosen, and the interface was kept sharp."}, "in_the_perfect_crystal": [{"form": "in place of Rh", "r²SCAN": {"site_without_the_guest": {"neighbours": "12 Rh at a mean 2.69 Å", "Voronoi_volume_A3": 13.7}, "guest_to_neighbours_A": {"Rh": [2.68, 2.68, 2.68, 2.68, 2.68, 2.68, 2.68, 2.68, 2.68, 2.68, 2.68, 2.68]}, "guest_Voronoi_volume_A3": 13.6, "largest_move_of_the_host_A": 0.01, "guest_Bader_charge_e": 0.24}}], "at_the_interface": [{"form": "in place of Rh, 3.4 Å from the plane", "such_places_per_nm2": 2.67, "r²SCAN": {"site_without_the_guest": {"neighbours": "12 Rh at a mean 2.69 Å", "Voronoi_volume_A3": 13.8}, "guest_to_neighbours_A": {"Rh": [2.63, 2.64, 2.65, 2.66, 2.67, 2.67, 2.69, 2.71, 2.71, 2.72, 2.74, 2.82]}, "guest_Voronoi_volume_A3": 13.8, "largest_move_of_the_host_A": 0.07, "guest_Bader_charge_e": 0.22, "segregation_energy_eV": -0.17}}, {"form": "in place of Rh, 3.4 Å from the plane", "such_places_per_nm2": 2.67, "r²SCAN": {"site_without_the_guest": {"neighbours": "12 Rh at a mean 2.70 Å", "Voronoi_volume_A3": 13.9}, "guest_to_neighbours_A": {"Rh": [2.66, 2.66, 2.67, 2.67, 2.68, 2.7, 2.7, 2.71, 2.71, 2.71, 2.76, 2.77]}, "guest_Voronoi_volume_A3": 13.9, "largest_move_of_the_host_A": 0.04, "guest_Bader_charge_e": 0.22, "segregation_energy_eV": -0.15}}, {"form": "in place of Rh, 3.4 Å from the plane", "such_places_per_nm2": 2.67, "r²SCAN": {"site_without_the_guest": {"neighbours": "12 Rh at a mean 2.70 Å", "Voronoi_volume_A3": 13.9}, "guest_to_neighbours_A": {"Rh": [2.65, 2.67, 2.67, 2.68, 2.68, 2.69, 2.69, 2.7, 2.71, 2.72, 2.73, 2.74]}, "guest_Voronoi_volume_A3": 13.8, "largest_move_of_the_host_A": 0.05, "guest_Bader_charge_e": 0.22, "segregation_energy_eV": -0.14}}, {"form": "in place of Rh, 3.4 Å from the plane", "such_places_per_nm2": 2.67, "r²SCAN": {"site_without_the_guest": {"neighbours": "12 Rh at a mean 2.69 Å", "Voronoi_volume_A3": 13.8}, "guest_to_neighbours_A": {"Rh": [2.64, 2.65, 2.66, 2.67, 2.67, 2.67, 2.67, 2.7, 2.71, 2.71, 2.71, 2.73]}, "guest_Voronoi_volume_A3": 13.7, "largest_move_of_the_host_A": 0.07, "guest_Bader_charge_e": 0.22, "segregation_energy_eV": -0.12}}, {"form": "in place of Rh, 3.4 Å from the plane (the tightest site)", "such_places_per_nm2": 2.67, "r²SCAN": {"site_without_the_guest": {"neighbours": "12 Rh at a mean 2.69 Å", "Voronoi_volume_A3": 13.8}, "guest_to_neighbours_A": {"Rh": [2.64, 2.65, 2.65, 2.66, 2.66, 2.67, 2.68, 2.69, 2.7, 2.73, 2.73, 2.8]}, "guest_Voronoi_volume_A3": 13.7, "largest_move_of_the_host_A": 0.06, "guest_Bader_charge_e": 0.22, "segregation_energy_eV": -0.06}}, {"form": "in place of Rh, 3.4 Å from the plane", "such_places_per_nm2": 2.67, "r²SCAN": {"site_without_the_guest": {"neighbours": "12 Rh at a mean 2.70 Å", "Voronoi_volume_A3": 14.0}, "guest_to_neighbours_A": {"Rh": [2.65, 2.65, 2.68, 2.7, 2.7, 2.7, 2.7, 2.71, 2.71, 2.72, 2.72, 2.79]}, "guest_Voronoi_volume_A3": 13.9, "largest_move_of_the_host_A": 0.04, "guest_Bader_charge_e": 0.22, "segregation_energy_eV": -0.06}}, {"form": "in place of Rh, 1.1 Å from the plane (the roomiest site)", "such_places_per_nm2": 2.67, "r²SCAN": {"site_without_the_guest": {"neighbours": "1 Ta at a mean 2.47 Å and 9 Rh at a mean 2.72 Å", "Voronoi_volume_A3": 14.6}, "guest_to_neighbours_A": {"Ta": [2.53], "Rh": [2.55, 2.62, 2.62, 2.63, 2.65, 2.66, 2.67, 2.73, 2.75]}, "guest_Voronoi_volume_A3": 14.1, "largest_move_of_the_host_A": 0.17, "guest_Bader_charge_e": 0.03, "segregation_energy_eV": 0.17}}], "lowest_form": {"segregation_energy_eV": {"r²SCAN": -0.17, "PBEsol": -0.17, "RPBE": -0.16}, "agreement": "The methods agree on the sign. In r²SCAN, PBEsol and RPBE the interface binds the guest. They span 0.01 eV, or 6% of the largest."}, "cohesion": {"method": "The cell is parted between its two materials by 13 Å of vacuum, with a dipole correction, and relaxed. The change in the work of separation is the guest's energy on the faces less that in its lowest form at the interface (Rice and Wang's measure), so a positive one strengthens it and a negative one embrittles it. This is ideal brittle parting, with no plasticity, and it matters only as far as the guest gathers there. r²SCAN relaxed 3 of the potential's forms on the faces. The two materials stay joined at the cell's second interface.", "lab_check": "This sort missed its lab check, of the sign of a guest's effect on adhesion. With the guest in the lowest form that counted on either face, r²SCAN (in some cases r²SCAN+rVV10) had the right sign in 12 of 13 cases where it lowers a measured adhesion, and in 6 of 11 where it raises one (3 of 11 before we found values on oxides' faces unsound, and stopped counting them). With the guest kept on the wire's face those were 9 of 13 and 9 of 11. Most of the measurements are loose, and a bare face can be far more reactive than a real one.", "doubts": ["Some of these results are doubtful; see the notes after them."], "with_the_guest_on_the_face_of_the_wire": {"form": "in place of Rh, in the outermost plane of the face of Rh", "r²SCAN": {"site_without_the_guest": {"neighbours": "9 Rh at a mean 2.68 Å"}, "guest_to_neighbours_A": {"Rh": [2.67, 2.68, 2.68, 2.68, 2.68, 2.7, 2.7, 2.7, 2.7]}, "largest_move_of_the_host_A": 0.03, "guest_Bader_charge_e": 0.17, "change_in_work_function_eV": -0.03, "segregation_energy_eV": -0.36}, "change_in_work_of_separation_eV_per_guest": {"r²SCAN": -0.19, "PBEsol": -0.23, "RPBE": -0.21}}, "with_the_guest_on_the_face_of_the_other_material": {"form": "added, 1.9 Å beyond the outermost plane of the face of Ta", "r²SCAN": {"guest_to_neighbours_A": {"Ta": [2.56, 2.56, 2.92, 2.92]}, "largest_move_of_the_host_A": 0.08, "guest_Bader_charge_e": -0.45, "change_in_work_function_eV": -0.31}}, "notes_on_the_results": {"doubts": ["In r²SCAN, on the faces, the cell without the guest is magnetic, which may be an artefact.", "The clean Rh parts more easily within itself, so this isn't where the joint would break, and its own atoms may also gain by staying on the other face."]}}, "structure": {"about": "The lowest form at the interface, relaxed in r²SCAN, in Å, from the guest outwards. The interface is normal to z.", "cell": [[-4.031, 6.982, 0.0], [-6.718, -6.982, 0.0], [-1.686, 0.512, 24.852]], "atoms": "Cu 0.00 0.00 0.00; Rh 0.02 1.47 2.18; Rh -0.03 -1.51 -2.17; Rh 1.31 -2.30 0.05; Rh -1.39 -2.26 0.01; Rh 1.32 0.82 -2.17; Rh 2.67 0.06 0.02; Rh -1.36 0.81 -2.17; Rh -1.35 2.35 -0.01; Rh 1.31 2.38 0.01; Rh -2.72 0.05 0.02; Rh -1.35 -0.71 2.27; Rh 1.42 -0.78 2.31; Rh 2.65 -1.51 -2.16; Rh -2.71 -1.50 -2.17; Rh -0.12 -3.04 2.30; Rh -0.03 3.15 -2.17; Rh 2.67 1.66 2.21; Rh -2.70 1.66 2.20; Ta 0.25 -0.52 4.51; Rh -0.03 -4.60 0.01; Rh 1.32 -3.83 -2.17; Rh -1.36 -3.83 -2.17; Rh 1.32 -0.73 -4.36; Rh -1.37 -0.73 -4.36; Rh 4.01 0.82 -2.17; Rh -0.02 1.60 -4.36; Rh -3.97 -0.78 2.31; Rh 2.66 3.15 -2.17; Rh -4.05 0.83 -2.17; Rh 4.02 -0.71 2.28; Rh -1.39 3.86 2.28; Rh 1.22 3.93 2.30; Rh -0.05 4.72 0.02; Rh -2.75 -3.12 2.28; Ta -0.26 2.31 4.49; Ta -2.66 0.79 4.52; Rh -0.02 -3.05 -4.36; Ta 2.71 0.79 4.52; Ta -2.11 -1.93 4.50; Rh -2.69 -4.62 0.00; Rh 2.66 1.60 -4.36; Rh -2.71 1.60 -4.36; Rh 2.65 4.68 0.05; Ta 0.90 -3.38 4.53; Rh 2.67 -3.05 -4.36; Rh 4.00 -0.73 -4.36; Rh -2.71 -3.05 -4.36; Rh -4.05 -0.73 -4.36; Rh 1.32 3.93 -4.36; Rh 1.32 5.46 -2.17; Rh -1.33 -5.46 2.20; Ta 2.24 3.60 4.54; Rh -0.03 0.05 -6.55; Ta -1.61 -4.68 4.51; Ta -0.78 5.05 4.51; Ta -5.13 -0.52 4.52; Ta -1.19 0.13 6.88; Rh 1.32 -2.27 -6.56; Rh -1.37 -5.39 -4.36; Rh 2.66 0.04 -6.55; Rh -1.36 -2.28 -6.56; Rh -2.71 0.04 -6.55; Rh 1.32 2.37 -6.55; Rh -1.35 -6.97 0.00; Rh -1.37 2.38 -6.55; Ta 1.22 1.54 6.87; Ta 1.76 -1.25 6.88; Ta -0.63 -2.66 6.90; Ta -1.71 2.93 6.89; Ta -3.62 -1.25 6.89; Rh -0.02 -4.61 -6.54; Rh 4.00 2.38 -6.54; Ta 4.18 0.13 6.89; Rh -0.02 4.70 -6.56; Ta 0.71 4.32 6.90; Ta -4.15 1.54 6.87; Rh 5.35 0.05 -6.55; Rh 2.67 4.71 -6.55; Ta -3.06 -4.05 6.89; Rh -1.39 0.84 -8.72; Rh 1.33 0.81 -8.74; Rh -0.01 -1.49 -8.77; Ta 0.27 -0.57 9.22; Rh -2.68 -1.52 -8.74; Rh 2.69 -1.52 -8.74; Rh -0.03 3.13 -8.74; Ta -0.24 2.22 9.25; Rh 1.30 -3.80 -8.72; Rh 3.98 0.84 -8.72; Rh -1.37 -3.85 -8.74; Ta -2.68 0.83 9.23; Rh 2.65 3.18 -8.72; Ta 2.70 0.82 9.23; Ta -2.12 -1.98 9.24; Ta 0.83 -3.36 9.24; Ta 2.17 3.62 9.24; Rh 1.34 5.49 -8.77; Ta -1.59 -4.76 9.25; Ta -0.77 5.01 9.24; Ta -5.10 -0.57 9.22; Rh -0.02 -6.17 -8.74; Rh -0.03 1.52 -10.95; Rh -1.32 -0.68 -11.00; Rh 1.42 -0.75 -11.05; Rh 2.62 1.68 -10.91; Rh -2.75 1.68 -10.91; Rh -0.10 -3.02 -11.02; Ta -1.26 0.15 11.58; Rh 4.06 -0.68 -11.00; Rh 2.67 -3.09 -11.01; Rh -2.70 -3.09 -11.01; Rh -3.95 -0.75 -11.05; Ta 1.25 1.45 11.61; Rh 1.25 3.96 -11.02; Ta 1.74 -1.29 11.62; Ta -0.62 -2.70 11.62; Ta -1.73 2.97 11.61; Ta -3.63 -1.29 11.62; Ta 4.11 0.15 11.58; Rh -1.37 -5.46 -10.95; Ta 0.73 4.28 11.62; Ta -4.12 1.45 11.61; Ta -3.07 -4.02 11.61"}, "run_times": ["relaxations with the learned potential PET-MAD, which propose the guest's sites, 3 runs (108 to 124 atoms): 57 to 312 s each on 16 vCPUs (AMD EPYC, Intel Xeon).", "r²SCAN relaxation, 12 runs (108 to 124 atoms): 100 to 1,560 s each on 8 vCPUs (AMD EPYC, Intel Xeon).", "r²SCAN single point, with a search for lower electronic states, in the DFT code, 3 runs (108 to 124 atoms): 33 to 113 s each on one H200.", "PBEsol stresses of the perfect crystal, for its lattice, in the DFT code (1 atoms): 6 s on 16 vCPUs (AMD EPYC).", "PBEsol single point, with a search for lower electronic states, in the DFT code, 2 runs (108 atoms): 144 to 349 s each on 8 vCPUs (AMD EPYC).", "RPBE stresses of the perfect crystal, for its lattice, in the DFT code (1 atoms): 5 s on 16 vCPUs (AMD EPYC).", "RPBE single point, with a search for lower electronic states, in the DFT code, 2 runs (108 atoms): 247 to 345 s each on 8 vCPUs (AMD EPYC).", "r²SCAN single point, with a search for lower electronic states, in the DFT code, 8 runs (124 atoms): 787 to 1,325 s each on 16 vCPUs (AMD EPYC, Intel Xeon).", "PBEsol single point, with a search for lower electronic states, in the DFT code, 2 runs (124 atoms): 470 to 560 s each on 16 vCPUs (AMD EPYC).", "RPBE single point, with a search for lower electronic states, in the DFT code, 2 runs (124 atoms): 485 to 823 s each on 16 vCPUs (Intel Xeon).", "r²SCAN relaxation, in which at least one calculation stopped for want of memory, 5 runs: 439 to 859 s each on 8 vCPUs (AMD EPYC, Intel Xeon).", "r²SCAN relaxation (124 atoms): 17 s on one H200.", "r²SCAN relaxation, 3 runs (124 to 125 atoms): 299 to 363 s each on 16 vCPUs (AMD EPYC, Intel Xeon).", "r²SCAN relaxation (124 atoms): 17 s on one H100.", "r²SCAN single point, with a search for lower electronic states, in the DFT code, 3 runs (124 to 125 atoms): 101 to 137 s each on one H100.", "PBEsol single point, with a search for lower electronic states, in the DFT code, 4 runs (124 to 125 atoms): 36 to 39 s each on one H100.", "RPBE single point, with a search for lower electronic states, in the DFT code, 4 runs (124 to 125 atoms): 43 to 47 s each on one H100."]}